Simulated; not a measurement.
{"series": "A free film of a compound in the phase zinc blende (F-43m) with (110) faces, 10 layers of cations thick, in a 2×2 cell, at its crystal's own lattice, with 6 × (H2O taken up) on each face of the cell", "what_changes": "the compound", "about": "These values are gathered from the members' own records, and the series may have further members that aren't given here. A pair of members is compared in the methods that have both. The methods disagree on it if two put it in opposite orders, each by more than any stated margin, and it's otherwise too close to tell if one is within that margin. Signs are counted likewise. A percentage is null where the mean size is within the margin. Agreement between methods doesn't show that they're right.", "quantities": [{"quantity": "the mean surface energy of its two faces, against free H2O at 0 K, in J/m²", "methods_and_checks": ["Single points, in VASP unless another code is named, on r²SCAN+rVV10 structures that the learned potential PET-MAD searched, at 0 K with static nuclei. One-shot HSE06 is HSE06's energy and levels on r²SCAN+rVV10's orbitals, without self-consistency. r²SCAN+rVV10's adsorption energies of water, with no vibrations, against 10 heats measured on oxides' powders: 39% off on average (our mark is 25%), and 10 are too large in size; the changes between them are 59% off (mark 50%), and 26 of 33 go the right way. This missed our marks. r²SCAN+rVV10's adsorption energies of water and ammonia, with no vibrations, against 6 from thermal desorption off single faces of TiO2 and MgO: 24% off on average (our mark is 25%), and 5 are too large in size; the changes between them are 40% off (mark 50%), and 6 of 6 go the right way. This met our marks. r²SCAN+rVV10's surface energies with water, against 7 measured on powders: 62% off on average (our mark is 25%), and 0 are too large in size; the changes between them are 92% off (mark 50%), and 13 of 17 go the right way. This missed our marks. A search with twice the effort, from another seed, found a lower form, by over 0.02 J/m², in 3 of 34 films with an ending or moved ions that keep their phase. The largest gain was 0.09 J/m², or 8% of their mean surface energy. The records give the forms so found, but a film with no such start may have missed as much."], "members": [{"member": "GaN", "note": "Some of its molecules are on no cation, and its levels depend on how those are turned, so they aren't compared.", "r²SCAN+rVV10": -1.072, "r²SCAN": -1.095, "PBEsol": -1.005, "LDA": -1.391, "one-shot HSE06": -0.891}, {"member": "ZnO", "r²SCAN+rVV10": -0.703, "r²SCAN": -0.677, "PBEsol": -0.694, "LDA": -1.096, "one-shot HSE06": -0.545}], "agreement": {"margin": 0.02, "all methods": {"on_each_member's_sign": {"agree": 2, "disagree": 0}, "on_each_pair's_order": {"agree": 1, "disagree": 0}}, "r²SCAN against r²SCAN+rVV10": {"on_each_member's_sign": {"agree": 2, "disagree": 0}, "on_each_pair's_order": {"agree": 1, "disagree": 0}, "mean_difference": 0.0015, "mean_absolute_difference_as_percent_of_the_mean_size": 2.8, "mean_absolute_difference_in_changes_between_members_as_percent_of_their_mean_size": 13.3}, "PBEsol against r²SCAN+rVV10": {"on_each_member's_sign": {"agree": 2, "disagree": 0}, "on_each_pair's_order": {"agree": 1, "disagree": 0}, "mean_difference": 0.038, "mean_absolute_difference_as_percent_of_the_mean_size": 4.3, "mean_absolute_difference_in_changes_between_members_as_percent_of_their_mean_size": 15.7}, "LDA against r²SCAN+rVV10": {"on_each_member's_sign": {"agree": 2, "disagree": 0}, "on_each_pair's_order": {"agree": 1, "disagree": 0}, "mean_difference": -0.356, "mean_absolute_difference_as_percent_of_the_mean_size": 40.1, "mean_absolute_difference_in_changes_between_members_as_percent_of_their_mean_size": 20.1}, "one-shot HSE06 against r²SCAN+rVV10": {"on_each_member's_sign": {"agree": 2, "disagree": 0}, "on_each_pair's_order": {"agree": 1, "disagree": 0}, "mean_difference": 0.169, "mean_absolute_difference_as_percent_of_the_mean_size": 19.1, "mean_absolute_difference_in_changes_between_members_as_percent_of_their_mean_size": 6.2}}}, {"quantity": "the film's energy over the compound's usual crystal, against free H2O at 0 K, in meV per cation", "methods_and_checks": ["Single points, in VASP unless another code is named, on r²SCAN+rVV10 structures that the learned potential PET-MAD searched, at 0 K with static nuclei. One-shot HSE06 is HSE06's energy and levels on r²SCAN+rVV10's orbitals, without self-consistency. r²SCAN+rVV10's adsorption energies of water, with no vibrations, against 10 heats measured on oxides' powders: 39% off on average (our mark is 25%), and 10 are too large in size; the changes between them are 59% off (mark 50%), and 26 of 33 go the right way. This missed our marks. r²SCAN+rVV10's adsorption energies of water and ammonia, with no vibrations, against 6 from thermal desorption off single faces of TiO2 and MgO: 24% off on average (our mark is 25%), and 5 are too large in size; the changes between them are 40% off (mark 50%), and 6 of 6 go the right way. This met our marks. r²SCAN+rVV10's surface energies with water, against 7 measured on powders: 62% off on average (our mark is 25%), and 0 are too large in size; the changes between them are 92% off (mark 50%), and 13 of 17 go the right way. This missed our marks. A search with twice the effort, from another seed, found a lower form, by over 0.02 J/m², in 3 of 34 films with an ending or moved ions that keep their phase. The largest gain was 0.09 J/m², or 8% of their mean surface energy. The records give the forms so found, but a film with no such start may have missed as much."], "members": [{"member": "GaN", "note": "Some of its molecules are on no cation, and its levels depend on how those are turned, so they aren't compared.", "r²SCAN+rVV10": -178.1, "r²SCAN": -182.0, "PBEsol": -167.9, "LDA": -237.4, "one-shot HSE06": -141.4}, {"member": "ZnO", "r²SCAN+rVV10": -111.2, "r²SCAN": -105.8, "PBEsol": -112.7, "LDA": -186.6, "one-shot HSE06": -76.8}], "agreement": {"margin": 3.0, "all methods": {"on_each_member's_sign": {"agree": 2, "disagree": 0}, "on_each_pair's_order": {"agree": 1, "disagree": 0}}, "r²SCAN against r²SCAN+rVV10": {"on_each_member's_sign": {"agree": 2, "disagree": 0}, "on_each_pair's_order": {"agree": 1, "disagree": 0}, "mean_difference": 0.75, "mean_absolute_difference_as_percent_of_the_mean_size": 3.2, "mean_absolute_difference_in_changes_between_members_as_percent_of_their_mean_size": 13.9}, "PBEsol against r²SCAN+rVV10": {"on_each_member's_sign": {"agree": 2, "disagree": 0}, "on_each_pair's_order": {"agree": 1, "disagree": 0}, "mean_difference": 4.35, "mean_absolute_difference_as_percent_of_the_mean_size": 4.0, "mean_absolute_difference_in_changes_between_members_as_percent_of_their_mean_size": 17.5}, "LDA against r²SCAN+rVV10": {"on_each_member's_sign": {"agree": 2, "disagree": 0}, "on_each_pair's_order": {"agree": 1, "disagree": 0}, "mean_difference": -67.3, "mean_absolute_difference_as_percent_of_the_mean_size": 46.6, "mean_absolute_difference_in_changes_between_members_as_percent_of_their_mean_size": 24.1}, "one-shot HSE06 against r²SCAN+rVV10": {"on_each_member's_sign": {"agree": 2, "disagree": 0}, "on_each_pair's_order": {"agree": 1, "disagree": 0}, "mean_difference": 35.5, "mean_absolute_difference_as_percent_of_the_mean_size": 24.6, "mean_absolute_difference_in_changes_between_members_as_percent_of_their_mean_size": 3.4}}}, {"quantity": "the energy of the change from the bare film, against free H2O at 0 K, in eV for each (H2O taken up)", "methods_and_checks": ["Single points, in VASP unless another code is named, on r²SCAN+rVV10 structures that the learned potential PET-MAD searched, at 0 K with static nuclei. One-shot HSE06 is HSE06's energy and levels on r²SCAN+rVV10's orbitals, without self-consistency. r²SCAN+rVV10's adsorption energies of water, with no vibrations, against 10 heats measured on oxides' powders: 39% off on average (our mark is 25%), and 10 are too large in size; the changes between them are 59% off (mark 50%), and 26 of 33 go the right way. This missed our marks. r²SCAN+rVV10's adsorption energies of water and ammonia, with no vibrations, against 6 from thermal desorption off single faces of TiO2 and MgO: 24% off on average (our mark is 25%), and 5 are too large in size; the changes between them are 40% off (mark 50%), and 6 of 6 go the right way. This met our marks. r²SCAN+rVV10's surface energies with water, against 7 measured on powders: 62% off on average (our mark is 25%), and 0 are too large in size; the changes between them are 92% off (mark 50%), and 13 of 17 go the right way. This missed our marks. A search with twice the effort, from another seed, found a lower form, by over 0.02 J/m², in 3 of 34 films with an ending or moved ions that keep their phase. The largest gain was 0.09 J/m², or 8% of their mean surface energy. The records give the forms so found, but a film with no such start may have missed as much."], "members": [{"member": "GaN", "note": "Some of its molecules are on no cation, and its levels depend on how those are turned, so they aren't compared.", "r²SCAN+rVV10": -1.985, "r²SCAN": -1.862, "PBEsol": -1.754, "LDA": -2.094, "one-shot HSE06": -1.685}, {"member": "ZnO", "r²SCAN+rVV10": -1.242, "r²SCAN": -1.113, "PBEsol": -1.052, "LDA": -1.395, "one-shot HSE06": -0.955}], "agreement": {"margin": 0.03, "all methods": {"on_each_member's_sign": {"agree": 2, "disagree": 0}, "on_each_pair's_order": {"agree": 1, "disagree": 0}}, "r²SCAN against r²SCAN+rVV10": {"on_each_member's_sign": {"agree": 2, "disagree": 0}, "on_each_pair's_order": {"agree": 1, "disagree": 0}, "mean_difference": 0.126, "mean_absolute_difference_as_percent_of_the_mean_size": 7.8, "mean_absolute_difference_in_changes_between_members_as_percent_of_their_mean_size": 0.8}, "PBEsol against r²SCAN+rVV10": {"on_each_member's_sign": {"agree": 2, "disagree": 0}, "on_each_pair's_order": {"agree": 1, "disagree": 0}, "mean_difference": 0.211, "mean_absolute_difference_as_percent_of_the_mean_size": 13.0, "mean_absolute_difference_in_changes_between_members_as_percent_of_their_mean_size": 5.5}, "LDA against r²SCAN+rVV10": {"on_each_member's_sign": {"agree": 2, "disagree": 0}, "on_each_pair's_order": {"agree": 1, "disagree": 0}, "mean_difference": -0.131, "mean_absolute_difference_as_percent_of_the_mean_size": 8.1, "mean_absolute_difference_in_changes_between_members_as_percent_of_their_mean_size": 5.9}, "one-shot HSE06 against r²SCAN+rVV10": {"on_each_member's_sign": {"agree": 2, "disagree": 0}, "on_each_pair's_order": {"agree": 1, "disagree": 0}, "mean_difference": 0.294, "mean_absolute_difference_as_percent_of_the_mean_size": 18.2, "mean_absolute_difference_in_changes_between_members_as_percent_of_their_mean_size": 1.7}}}, {"quantity": "the mean surface stress, in N/m", "methods_and_checks": ["Single points, in VASP unless another code is named, on r²SCAN+rVV10 structures that the learned potential PET-MAD searched, at 0 K with static nuclei. One-shot HSE06 is HSE06's energy and levels on r²SCAN+rVV10's orbitals, without self-consistency. It hasn't been checked against measurements. A search with twice the effort, from another seed, found a lower form, by over 0.02 J/m², in 3 of 34 films with an ending or moved ions that keep their phase. The largest gain was 0.09 J/m², or 8% of their mean surface energy. The records give the forms so found, but a film with no such start may have missed as much."], "members": [{"member": "GaN", "note": "Some of its molecules are on no cation, and its levels depend on how those are turned, so they aren't compared.", "r²SCAN+rVV10": -0.09}, {"member": "ZnO", "r²SCAN+rVV10": 0.61}]}]}